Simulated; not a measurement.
{"formula": "TaRhPd", "space_group": "Cmcm", "property": "orbital make-up of the electronic states", "method": {"name": "r²SCAN, with Löwdin's projections of the states", "program": "our DFT code", "known_error": "In our tests on 61 crystals, our DFT code and VASP agreed within 0.05 eV on a centre and 1 point on a share nine times in ten, but another choice of orbitals often changes a share by 10 to 60% of itself, and typically moves a centre by 0.1 eV, or by 0.3 for an early metal's d and 0.7 for a metal's p."}, "notes": ["Our DFT code projects the states on free atoms' orbitals, made orthogonal by Löwdin's method, and our own script averages over energy, so counts and shares are approximate.", "A shell's centre is the mean energy of the middle 80% of its filled states, over all its element's atoms, and its marks are the means around their 10% and 90% points. Its count includes its share of the bonds, so a formally empty shell has one too.", "Energies are from the Fermi level, and states are counted down to −12 eV, or −17 for Ta 5d. A shell may have gaps between its marks, so its centre is a mean and needn't be a level. Weight in a distant band can pull a mark far out, and the centre too.", "Densities of states are of both spins, and are converged to about 5%, except beside narrow peaks and in dips. Those at the Fermi level are averaged over about 0.1 eV, so beside a steep edge they take in its tail.", "The rest of the states lies in shells that aren't named, such as most elements' outer s, or in no orbital, as between the atoms. Most metals' empty p shells aren't projected on, so their neighbours' counts and shares take in part of that weight.", "These states are calculated without spin–orbit coupling, which would split Ta 5d."], "values": {"filled_shells": {"Ta 5d": {"electrons_per_atom": 3.7, "centre_eV": -3.33, "lower_mark_eV": -5.6, "upper_mark_eV": -0.8}, "Rh 4d": {"electrons_per_atom": 8.2, "centre_eV": -3.33, "lower_mark_eV": -5.4, "upper_mark_eV": -1.3}, "Pd 4d": {"electrons_per_atom": 9.2, "centre_eV": -3.6, "lower_mark_eV": -5.5, "upper_mark_eV": -1.6}}, "states_at_the_fermi_level_per_eV_per_atom": 0.27, "mean_states_per_eV_per_atom_in_ranges_from_the_fermi_level": {"−1.5 to 0 eV": 0.71, "−0.3 to 0 eV": 0.27, "0 to 0.3 eV": 0.41, "0 to 1.5 eV": 0.74}, "shares_at_the_fermi_level_percent": {"Ta 5d": 37, "Rh 4d": 30, "Pd 4d": 7, "the rest": 25}, "states_at_the_fermi_level_per_eV_per_atom_of_its_element": {"Ta 5d": 0.31, "Rh 4d": 0.25, "Pd 4d": 0.061}}, "structure": {"cell": {"a": 3.203, "b": 13.462, "c": 4.282}, "sites": [["Ta", "4c", 0, 0.0987, 0.25], ["Rh", "4c", 0, 0.4351, 0.25], ["Pd", "4c", 0, 0.7617, 0.25]], "relaxed_in": "r²SCAN", "starting_structure": "a calculated one from the Alexandria database"}, "ground_state": {"method": "r²SCAN", "program": "our DFT code", "energy_above_hull_meV_per_atom": 9, "magnetic_order": "none"}, "notes_on_the_results": {"notes": ["Within 1.5 eV of the Fermi level the density of states, per eV and atom and averaged over about 0.1 eV, is highest (1.37) at the lower end of that range. Within 1.5 eV of the Fermi level it is lowest (0.26) at −0.05 eV."]}, "run_times": {"this_property": ["Our DFT code, r²SCAN single point with density of states (6 atoms, 968 k-points, 6,615-point k-mesh for the density of states): 26 s on 16 vCPUs (AMD EPYC)."]}}